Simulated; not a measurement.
{"formula": "K2LiAsO4", "space_group": "C2/m", "property": "spin–orbit splittings at the band edges", "method": {"name": "r²SCAN with spin–orbit coupling", "program": "dft", "known_error": "In our tests on 11 semiconductors with no atom heavier than tellurium, r²SCAN's split-off energies were typically 5% under the measured ones (in Carrier and Wei, arXiv:cond-mat/0403409), while its gaps are usually too narrow, and its spin splittings have had only one test against measurement (Sakano et al., arXiv:1205.3005)."}, "notes": ["The bands, and so the gap, were made self-consistent with spin–orbit coupling, with no atom moved.", "The crystal has an inversion, which with time reversal keeps every level twofold, so no band's spins are split.", "The remaining notes are on the crystal's structure and ground state.", "The gap in r²SCAN is typically 20 to 30% too narrow, by our tests."], "structure": {"cell": {"a": 8.319, "b": 7.664, "c": 7.507, "beta": 90.37}, "sites": [["K", "4g", 0, 0.2174, 0], ["K", "4i", 0.2934, 0, 0.3182], ["Li", "4h", 0, 0.1826, 0.5], ["As", "4i", 0.2883, 0, 0.7417], ["O", "4i", 0.103, 0, 0.6466], ["O", "4i", 0.2719, 0, 0.9666], ["O", "8j", 0.1104, 0.3199, 0.3245]], "relaxed_in": "r²SCAN", "starting_structure": "a guess, made by putting other elements into another crystal's structure, and relaxing or resizing it with learned potentials"}, "values": {"r²SCAN_gap_without_the_coupling_eV": 4.8, "r²SCAN_gap_with_the_coupling_eV": 4.8, "valence_top_at": "Γ", "conduction_bottom_at": "Γ", "valence_spin_splitting_meV": 0, "valence_spin_splitting_coefficient_α_eV_Å": 0, "conduction_spin_splitting_meV": 0, "conduction_spin_splitting_coefficient_α_eV_Å": 0}, "ground_state": {"method": "r²SCAN", "program": "dft", "energy_above_hull_meV_per_atom": 0, "magnetic_order": "none"}, "notes_on_the_results": {"notes": ["Without the coupling, neither edge is a threefold level that lies clear of the other bands, so no split-off energy is given."]}, "run_times": {"this_property": ["r²SCAN+SOC single point with band energies (16 atoms, 36 k-points, with a search for the band edges over many further k-points): 10 s on 16 vCPUs (AMD EPYC)."]}}